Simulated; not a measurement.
{"property": "core-level binding energies and their shifts (XPS)", "surface": "Si(100)-(2×1), with one OH and one H on each dimer, and every OH on the same side of the row", "species": "CF3COOH (trifluoroacetic acid), after a reaction on the surface. 1 of its O is bonded to 1 Si of the surface; 1 of its C is bonded to 1 Si of the surface. It has gone into one of the slab's bonds. Within the slab 1 Si–Si bond opened.", "structure_from": "r²SCAN+rVV10 in our DFT code relaxed it, after a search with a learned potential. That search was for the whole adsorbate and met this product on the way, so other products may lie lower, and the barrier to it wasn't calculated. In that functional it lies at -1.48 eV from the clean slab and the free adsorbate.", "series": ["Core levels of the products of the adsorption of the carboxylic acids, RCOOH, on Si(100)-(2×1), with one OH and one H on each dimer, and every OH on the same side of the row, changing the group R", "Core levels of the products of the adsorption of CF3COOH on Si(100), changing how the surface is ended"], "slab": "The slab was cut from the bulk crystal, with 7 atomic layers and an H-capped back. The lowest 2 layers and their H are held. The best arrangements from annealing with the learned potential PET-MAD-S were at most 0.01 eV lower in DFT. Here its cell has 56 Si, 25 H, 6 O, 2 C and 3 F in all, on 1.18 nm², which makes 0.85 of the added species per nm². The clean face is metastable, as a rearranged form of a slab of 84 atoms lies about 0.8 eV lower in r²SCAN+rVV10.", "definition": "A binding energy is the energy that takes one electron out of that atom's core shell, with the other electrons relaxed and the nuclei held, as in the main line of an X-ray photoelectron spectrum (XPS). It counts from the clean face's vacuum level, with the substrate's own lines held where they are on the clean face, as spectra are aligned in practice. A measured spectrum counts from the sample's Fermi level, and so lies several eV lower, so it's the distances between the lines here, the substrate's included, that compare with one. A shift is this line less the other, so that a positive one is a higher binding energy. Its initial-state part is the change in the depth of the shell's Kohn–Sham level without a hole, and its final-state part is the rest, which is negative where the hole is better screened. Satellites, multiplets and vibrations are left out.", "method": "Plane-wave PAW DFT in VASP 6.6.1, in r²SCAN, HSE06 and PBEsol, all on that one structure, with a cutoff of 450 eV, real-space projectors, Gaussian smearing of 0.05 eV, a shifted 2×2 mesh, and the Coulomb kernel cut off across the vacuum. The PAW files are Si_GW, H, O, C and F. Each energy is the difference of two self-consistent total energies, with and without the hole (ΔSCF). The hole is spherical and has no spin, and the rest of the core is frozen. The runs have no spin. The electron leaves the slab. Our own classical correction turns the thin slab, with a hole in every cell, into a thick solid with one hole. It treats the hole as a charge in a layered dielectric (after Komsa and Pasquarello, Phys. Rev. Lett. 110, 095505, 2013), whose permittivity is the slab's own answer to a field in r²SCAN. With a hole the bands' fillings are held, with few or no empty bands, so VASP's warnings of too few bands and of their order are expected. The energy is minimised until a step gains under 3 meV, or for at most 16 steps (twice, if those still gain over 30), in PBEsol from the ground state's orbitals, and then in each other functional from the last one's. That aims at the state which grows out of the ground state, though where the hole pulls an empty level down, electrons can drift into it. HSE06 took one point of that mesh, plus r²SCAN's change from there to the whole mesh. Charges are Bader's, from critic2, and count the hole's own. They're only a rough guide to a shift, since a hole makes its atom's basin swell, and the border between two atoms of one element moves easily. So a species' gain of Bader electrons overstates what the hole draws from the slab, most of all where its atom is bonded to the surface. A bond here is a distance within about 0.4 Å of the sum of two covalent radii.", "scale": "The calculation gives only differences, so each functional is made to match one measured line of each element, which no shift depends on: O 1s at 539.9 eV in H2O gas (as given by Ozaki et al., 2016); C 1s at 290.84 eV in CH4 gas (as given by Wang and Chong, 2025); F 1s at 694.31 eV in HF gas (as given by Beach, 1985); Si 2p3/2 at 107.1 eV in SiH4 gas (our estimate from the 107.3 eV that Ozaki et al., 2016 give for Si 2p, which we take for the doublet's centre).", "known_errors": "Our lab check was on bare and ended faces of Si, Ge, diamond and SiC, small organic molecules on Si and Ge, and bare III–V faces. r²SCAN missed 31 measured shifts between two lines of one element in one sample by 0.12 eV on average, or 25% of their mean size (HSE06 by 0.12 eV and PBEsol by 0.14 eV), and by 0.6 at most, and had the right sign in 24 of the 25 of 0.2 eV or more. It missed 6 distances between lines of unlike elements by 0.17 eV on average, or 0.06% (HSE06 by 0.16 eV and PBEsol by 0.24 eV), and by 0.3 at most. In a change of those from one species or surface to another it missed by 0.23 eV, or 25% of the changes' mean size. That met our own marks. On the molecules by which we chose the PAW files, r²SCAN's shifts differed on average from those of all-electron PySCF, whose whole core relaxes, by 0.03 eV for O (2%; 8 molecules; 0.05 eV in the final-state part alone), 0.05 eV for C (1%; 10 molecules; 0.03 eV in the final-state part alone), 0.03 eV for F (3%; 8 molecules; 0.01 eV in the final-state part alone) and 0.18 eV for Si (7%; 6 molecules; 0.11 eV in the final-state part alone). In tests on a few insulators and semiconductors, a line moved by 0.03 eV on average and 0.16 at most with the holes twice as far apart, at the same coverage (21 holes, in PBEsol); by 0.03 eV on average and 0.10 at most with a thicker slab (9 holes, in PBEsol); by 0.01 eV on average and 0.08 at most with a finer k-mesh (15 holes, in PBEsol); by 0.03 eV on average and 0.13 at most with a cutoff of 600 eV and exact projectors (9 holes, in r²SCAN). No shift of a surface species from a free molecule was checked against measurements, and such a one also has the error of the face's vacuum level. The lines are for this coverage, and include the field of the species in the other cells. In three PBEsol tests outside metals, a quarter of the coverage moved a line by 0.14 to 0.37 eV, or 14 to 27% of the species' change to the vacuum level. A line also depends on its structure: bonds 0.02 Å shorter moved one molecule's Hf 4f by 0.22 eV.", "substrate": {"about": "Its own lines are of a hole on one atom near the clean slab's middle, which is only 6 Å under its outermost atoms, moved by their initial-state shifts to the mean of that element's atoms there.", "binding_energy_eV": {"Si 2p3/2": {"r²SCAN": 103.57, "HSE06": 103.68, "PBEsol": 103.71}}, "standard_deviation_of_those_atoms'_levels_in_r²SCAN_eV": {"Si": 0.15}, "electronic_permittivity_in_the_slab's_middle_in_r²SCAN": 11.2, "change_of_the_vacuum_level_from_the_clean_face's_in_r²SCAN_eV": 0.17}, "lines": [{"line": "O 1s", "atom": "O1", "which_is": "O in C2HF3O2, bonded to C, and to Si of the surface", "atoms_like_it_with_itself": 1, "bond_lengths_ang": {"C": [1.4], "surface Si": [1.67]}, "height_over_the_clean_face's_outermost_heavy_atom_ang": -0.4, "binding_energy_eV": {"r²SCAN": 536.58, "HSE06": 536.56, "PBEsol": 536.59}, "shifts": [{"from": "free CF3COOH's O bonded to C", "eV": {"HSE06": -2.94, "PBEsol": -2.89}, "initial-state_part_in_r²SCAN_eV": -0.28, "final-state_part_in_r²SCAN_eV": -2.6}], "in_r²SCAN": {"bader_charge_without_and_with_the_hole_e": [-1.4, -0.82], "species'_gain_of_bader_electrons_with_the_hole": 0.3, "correction_for_the_hole's_images_already_included_eV": 2.57}}, {"line": "C 1s", "atom": "C2", "which_is": "C in C2HF3O2, bonded to 2 O and C, and to Si of the surface", "atoms_like_it_with_itself": 1, "bond_lengths_ang": {"O": [1.4, 1.4], "C": [1.54], "surface Si": [1.97]}, "height_over_the_clean_face's_outermost_heavy_atom_ang": -0.1, "binding_energy_eV": {"r²SCAN": 292.29, "HSE06": 292.44, "PBEsol": 292.25}, "shifts": [{"from": "free CF3COOH's C bonded to 2 O and C", "eV": {"r²SCAN": -4.11, "HSE06": -4.21, "PBEsol": -3.99}, "initial-state_part_in_r²SCAN_eV": -1.11, "final-state_part_in_r²SCAN_eV": -3.0}], "in_r²SCAN": {"bader_charge_without_and_with_the_hole_e": [0.61, -0.14], "species'_gain_of_bader_electrons_with_the_hole": 0.35, "correction_for_the_hole's_images_already_included_eV": 2.67}}, {"line": "F 1s", "atom": "F3", "which_is": "F in C2HF3O2, bonded to C", "atoms_like_it_with_itself": 3, "bond_lengths_ang": {"C": [1.35]}, "height_over_the_clean_face's_outermost_heavy_atom_ang": 2.2, "binding_energy_eV": {"r²SCAN": 692.59, "HSE06": 692.6, "PBEsol": 692.54}, "shifts": [{"from": "free CF3COOH's F bonded to C", "eV": {"r²SCAN": -1.98, "HSE06": -2.02, "PBEsol": -2.0}, "initial-state_part_in_r²SCAN_eV": -0.41, "final-state_part_in_r²SCAN_eV": -1.57}], "in_r²SCAN": {"bader_charge_without_and_with_the_hole_e": [-0.67, 0.07], "species'_gain_of_bader_electrons_with_the_hole": 0.2, "range_of_the_like_atoms'_initial-state_shifts_from_this_one_eV": [-0.01, 0.05], "correction_for_the_hole's_images_already_included_eV": 3.14}}, {"line": "O 1s", "atom": "O4", "which_is": "O in C2HF3O2, bonded to H and C", "atoms_like_it_with_itself": 1, "bond_lengths_ang": {"H": [0.97], "C": [1.4]}, "height_over_the_clean_face's_outermost_heavy_atom_ang": 0.1, "binding_energy_eV": {"r²SCAN": 537.73, "HSE06": 537.74, "PBEsol": 537.7}, "shifts": [{"from": "free CF3COOH's O bonded to H and C", "eV": {"r²SCAN": -3.63, "HSE06": -3.64, "PBEsol": -3.62}, "initial-state_part_in_r²SCAN_eV": -1.39, "final-state_part_in_r²SCAN_eV": -2.24}], "in_r²SCAN": {"bader_charge_without_and_with_the_hole_e": [-1.18, -0.78], "species'_gain_of_bader_electrons_with_the_hole": 0.23, "correction_for_the_hole's_images_already_included_eV": 2.69}}, {"line": "C 1s", "atom": "C5", "which_is": "C in C2HF3O2, bonded to 3 F and C", "atoms_like_it_with_itself": 1, "bond_lengths_ang": {"F": [1.34, 1.34, 1.35], "C": [1.54]}, "height_over_the_clean_face's_outermost_heavy_atom_ang": 1.3, "doubt": "Its energy was slow to settle, probably as electrons drifted into a level that the hole pulls down. So every functional's value may include some or all of that transfer, and a measured line may be split, or lie higher. ", "binding_energy_eV": {"r²SCAN": 296.62, "HSE06": 296.87, "PBEsol": 296.42}, "shifts": [{"from": "free CF3COOH's C bonded to 3 F and C", "eV": {"r²SCAN": -2.51, "HSE06": -2.51, "PBEsol": -2.5}, "initial-state_part_in_r²SCAN_eV": -0.68, "final-state_part_in_r²SCAN_eV": -1.83}], "in_r²SCAN": {"bader_charge_without_and_with_the_hole_e": [1.82, 0.89], "species'_gain_of_bader_electrons_with_the_hole": 0.23, "correction_for_the_hole's_images_already_included_eV": 2.94}}, {"line": "Si 2p3/2", "atom": "Si6", "which_is": "surface Si bonded to O and 2 Si, and to O of the species", "atoms_like_it_with_itself": 1, "bond_lengths_ang": {"O": [1.65], "Si": [2.32, 2.37], "species O": [1.67]}, "height_over_the_clean_face's_outermost_heavy_atom_ang": -1.5, "binding_energy_eV": {"r²SCAN": 105.36, "HSE06": 105.45, "PBEsol": 105.3}, "shifts": [{"from": "the substrate's own line", "eV": {"r²SCAN": 1.79, "HSE06": 1.77, "PBEsol": 1.59}, "initial-state_part_in_r²SCAN_eV": 1.03, "final-state_part_in_r²SCAN_eV": 0.76}], "in_r²SCAN": {"bader_charge_without_and_with_the_hole_e": [1.5, 0.84], "correction_for_the_hole's_images_already_included_eV": 2.41}}, {"line": "Si 2p3/2", "atom": "Si7", "which_is": "surface Si bonded to H and 2 Si, and to C of the species", "atoms_like_it_with_itself": 1, "bond_lengths_ang": {"H": [1.49], "Si": [2.34, 2.36], "species C": [1.97]}, "height_over_the_clean_face's_outermost_heavy_atom_ang": -1.4, "binding_energy_eV": {"r²SCAN": 104.22, "HSE06": 104.32, "PBEsol": 104.25}, "shifts": [{"from": "the substrate's own line", "eV": {"r²SCAN": 0.65, "HSE06": 0.64, "PBEsol": 0.54}, "initial-state_part_in_r²SCAN_eV": 0.17, "final-state_part_in_r²SCAN_eV": 0.48}], "in_r²SCAN": {"bader_charge_without_and_with_the_hole_e": [1.17, -0.02], "correction_for_the_hole's_images_already_included_eV": 2.43}}], "agreement_of_the_functionals": {"shifts_whose_sign_they_agree_on": 7, "shifts_whose_sign_they_disagree_on": 0, "their_mean_span": "0.09 eV, or 4% of the shifts' mean size"}, "clean_face's_top_atoms'_binding_energies_in_r²SCAN_eV": ["O bonded to H and Si, 0.0 Å deep: 536.60", "Si bonded to O and 3 Si, 1.5 Å deep: 104.55", "Si bonded to H and 3 Si, 1.5 Å deep: 103.77", "Si bonded to 4 Si, 2.8 Å deep: 103.48"], "structure": {"about": "In Å, with z along the outward normal. The atoms with lines are numbered, and the rest of the species and the slab's nearest atoms follow.", "cell_ang": [[10.872, 0.0, 0.0], [0.0, 10.872, 0.0], [0.0, 0.0, 23.0]], "atoms": ["O1 0.00 0.00 0.00", "C2 1.31 -0.35 0.37", "F3 0.61 -0.23 2.63", "O4 2.11 0.78 0.56", "C5 1.15 -1.07 1.72", "Si6 -0.64 1.14 -1.04", "Si7 2.18 -1.47 -0.99", "F 2.33 -1.47 2.20", "F 0.35 -2.14 1.62", "H 1.74 1.34 1.26", "H 3.10 -2.40 -0.26", "O -1.62 2.11 -0.13", "H -1.24 2.90 0.27", "Si -2.01 -0.18 -2.37", "Si 3.48 -0.06 -2.34", "Si 0.70 -2.77 -2.28", "Si 0.83 2.51 -2.29", "O 2.15 3.82 0.46", "H -0.80 -4.10 0.29", "H 4.81 1.39 0.27", "Si 4.38 1.75 -1.11", "Si 2.64 3.43 -1.09", "H -2.77 -1.17 0.99", "H 2.66 4.51 0.90", "Si -1.12 -3.70 -1.11"]}, "run_times": ["the ground state of a slab in VASP, in PBEsol and then r²SCAN, with its answer to a field (92 atoms): 560 s on 16 vCPUs (AMD EPYC).", "the ground state of a slab in VASP, in PBEsol and then r²SCAN and then HSE06 (92 atoms): 788 s on 16 vCPUs (AMD EPYC).", "a core hole of a slab in VASP, in PBEsol and then r²SCAN, 7 runs (92 atoms): 229 to 293 s each on 16 vCPUs (AMD EPYC).", "a core hole of a slab in VASP, in PBEsol and then r²SCAN and then HSE06, 7 runs (92 atoms): 293 to 518 s each on 16 vCPUs (AMD EPYC, Intel Xeon)."]}